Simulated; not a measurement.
{"formula": "Ba2CrWO6", "space_group": "I4/mmm", "property": "band gap and magnetic moments under pressure", "method": {"name": "r²SCAN+U (U = 1 eV on Cr and 3 eV on W), from cells of slightly less and more volume with the shape and atoms relaxed, at 0 K", "program": "dft", "known_error": "In our tests of r²SCAN on nine mostly stiff crystals without moments, the gap's dE/d ln V was on average 1.0 eV from the measured one and its dE/dP 7 meV per GPa, though a soft crystal's error per GPa can be many times that, and those tests say nothing of a magnet's slopes."}, "notes": ["The slopes leave out spin–orbit coupling, which can change them.", "The remaining notes are on the crystal's structure and ground state.", "In our tests on oxides, the gap in r²SCAN with a U missed measured ones by 0.5 eV on average, and was about as often too wide as too narrow.", "r²SCAN+U can choose the wrong magnetic order, or give one to a crystal that really has none."], "caution": "The crystal's structure or ground state is in some doubt; see the notes after the results.", "values": {"gap_slope_with_pressure_meV_per_GPa": -85.5, "gap_slope_with_log_volume_eV": 10.3, "least_direct_gap_slope_with_log_volume_eV": 9.14, "log_moment_slope_with_log_volume": 0.18, "hydrostatic_bulk_modulus_GPa": 120}, "structure": {"cell": {"a": 5.611, "c": 8.773}, "sites": [["Ba", "4d", 0, 0.5, 0.25], ["Cr", "2a", 0, 0, 0], ["W", "2b", 0, 0, 0.5], ["O", "4e", 0, 0, 0.2809], ["O", "8h", 0.2566, 0.2566, 0]], "relaxed_in": "r²SCAN+U (U = 1 eV on Cr and 3 eV on W)", "starting_structure": "a calculated one from the Alexandria database"}, "ground_state": {"method": "r²SCAN+U", "program": "dft", "energy_above_hull_meV_per_atom": 55, "band_gap_eV": 0.76, "band_gap_with_spin_orbit_eV": 0.74, "magnetic_order": "antiferromagnetic"}, "notes_on_the_results": {"notes": ["With 2% less and more volume (steps of 0.02 in ln V), and the shape and atoms relaxed, in the same magnetic order, the pressure changes by +2.55 and −2.27 GPa, which is a bulk modulus of 120 GPa. Each 1% of volume changes a by 0.19% and c by 0.62%.", "The r²SCAN+U gap changes by −209 meV when squeezed and by +202 meV when stretched, so dE/d ln V is 10.28 eV and dE/dP is −85.5 meV per GPa.", "The least direct gap changes by −185 meV when squeezed and by +180 meV when stretched, so its dE/d ln V is 9.14 eV and its dE/dP is −75.9 meV per GPa.", "The integral of the spin density's size, which is 0.40 μB per atom, changes by −0.38% when squeezed and by +0.34% when stretched, so d ln m/d ln V is 0.18.", "The remaining notes are on the crystal's structure and ground state.", "The lowest calculated mixture of competing phases rests on the fitted energy of W, with which that metal's compounds are usually off by 0.1 eV for each of its atoms, and seldom by over 0.3. Alloys and other metal-rich compounds of W are left out in r²SCAN+U, and one of them might lower the mixture."]}, "run_times": {"this_property": ["r²SCAN+U relaxation in a fixed cell, 6 runs (20 atoms, 150 k-points, spin-polarised): from 16 s (2 steps) to 35 s (4 steps) on 16 vCPUs (AMD EPYC), summing to 2.7 min.", "r²SCAN+U single point with band energies, 3 runs (20 atoms, 150 k-points, bands at 41 k-points, spin-polarised): 18 to 21 s each on 16 vCPUs (AMD EPYC), summing to 58 s.", "Together these used 58 vCPU-minutes."]}}